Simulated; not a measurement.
{"formula": "BaSrMgSi2O7", "space_group": "P2_1", "property": "point defect", "of": {"defect": "Li on Sr's site"}, "method": {"name": "HSE06 supercell at one k-point, with the atoms held where r²SCAN left them after a search in PBEsol, and corrected for its size", "program": "VASP 6.6.1, with our DFT code for the band gap and the permittivities, and pydefect 0.10.1 for the correction", "known_error": "Only two deep acceptors' levels were checked, which were 0.06 and 0.13 eV deeper than measured; it binds localised holes less deeply than our study in r²SCAN, by up to 2 eV in the widest gaps."}, "notes": ["Charges from +1 to −1 were calculated, in a supercell of 48 atoms whose images lie 9.6 Å apart. There, at one mean-value k-point, away from Γ, VASP relaxed nine defect structures with PBEsol, and then, with r²SCAN, the best at each charge that the defect held. A relaxation stops, often at its first step in the second functional, once it is predicted to gain under 4 meV more in the first or 8 meV in the second, and that gain is counted. One that runs out of steps may have up to 50 meV left. The size correction (after Kumagai and Oba) uses a static permittivity of 7.1 to 8.4 by axis.", "Only the nearest neighbours are listed, so longer bonds may be left out.", "The remaining notes are on the crystal's structure and ground state.", "The gap in r²SCAN is typically 20 to 30% too narrow, by our tests."], "caution": "Some of these results are doubtful; see the notes after them.", "structure": {"cell": {"a": 5.275, "b": 8.122, "c": 8.126, "beta": 90.91}, "sites": [["Ba", "2a", 0.0131, 0, 0.0881], ["Sr", "2a", 0.0042, 0.6662, 0.4162], ["Mg", "2a", 0.4979, 0.8335, 0.747], ["Si", "2a", 0.4446, 0.4708, 0.6016], ["Si", "2a", 0.4562, 0.1952, 0.8767], ["O", "2a", 0.2397, 0.6911, 0.1273], ["O", "2a", 0.2513, 0.9727, 0.4045], ["O", "2a", 0.2953, 0.4111, 0.4347], ["O", "2a", 0.3109, 0.0274, 0.8189], ["O", "2a", 0.3122, 0.642, 0.6613], ["O", "2a", 0.3357, 0.2551, 0.0503], ["O", "2a", 0.3492, 0.3333, 0.7404]], "relaxed_in": "r²SCAN", "starting_structure": "a calculated one from the Materials Project"}, "values": {"host_band_gap_eV": 6.3, "stable_charges": [0, -1], "further_charges_may_be_stable": true, "transition_levels": [{"charges": "0/-1", "above_valence_band_eV": 0.88, "below_conduction_band_eV": 5.41}]}, "ground_state": {"method": "r²SCAN", "program": "our DFT code", "energy_above_hull_meV_per_atom": 1, "magnetic_order": "none"}, "notes_on_the_results": {"notes": ["VASP then ran HSE06 on two of the defect's structures and on the perfect cell, with the atoms held. Those are the states that were stable in r²SCAN or might become so, and the hybrid hasn't tested any other charge. The valence-band top is the perfect cell's highest level, moved by r²SCAN's step from its k-point to the true top, and the gap of 6.3 eV is HSE06's by our DFT code.", "As the Fermi level rises through the gap, the defect's charge goes from 0 to −1. (0/−1) lies 0.88 eV above the valence-band top and 5.41 eV below the conduction-band bottom. No positive state was found to be stable in the gap (but no starting structure put a second hole into the first one's distortion).", "Counting from the valence-band top, the study from r²SCAN's energies, in the same gap, has (0/−1) at 1.79 eV. That study's energy at a charge of 0 isn't plain r²SCAN's, whose self-interaction tends to spread a carrier. The trapped hole's energy is taken from its orbital, as calculated in the same structure without that carrier.", "At a charge of −1, it has 3 O at 1.94 to 2.13 Å, where Sr had 8 O at 2.54 to 2.83 Å (of which 5 O are now 3.05 to 4.24 Å away), and lies 1.1 Å off the site. At a charge of 0, with one unpaired electron and 72% of the atoms' spin on one O, it has 3 O at 1.94 to 2.10 Å, where Sr had 8 O at 2.54 to 2.83 Å (of which 5 O are now 3.04 to 4.22 Å away), and lies 1.1 Å off the site.", "With self-interaction taken out, the study in r²SCAN traps a hole 1.79 eV from the valence-band top, at a charge of 0. Methods can differ by half an eV or more on such a carrier, even on one structure.", "HSE06 often makes so wide a gap too narrow, by a few tenths of an eV or, in the widest, by over 2 eV, so levels may lie further from one edge or both than is given, and one just inside the true gap may be missed."]}, "run_times": {"this_property": ["Our DFT code, r²SCAN single point (24 atoms, 24 k-points): 21 s on 4 vCPUs (Intel Xeon).", "Our DFT code, HSE06 single point (24 atoms, 16 k-points): 82 s on 16 vCPUs (Intel Xeon).", "Our DFT code, r²SCAN single point with band energies (24 atoms, 54 k-points, bands at 4 k-points): 32 s on 4 vCPUs (Intel Xeon).", "Our DFT code, r²SCAN DFPT Γ-point phonons, permittivity and Born charges with their ground state (24 atoms, 24 k-points, further k-points of its own for the field's response): 59 s on 16 vCPUs (AMD EPYC).", "pydefect, finite-size charge corrections, 20 runs: 2 to 3 s each on 4 vCPUs, summing to 42 s.", "Its runs, timed or not, include those on the perfect crystal, and the semilocal search for the defect's structures."]}}